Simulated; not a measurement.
{"formula": "GaNbO4", "space_group": "C2/m", "property": "surface energy and band edges", "of": {"face": "(1 0 0)", "termination": "O, with Nb at 1.88 Å beneath it as cut"}, "method": {"name": "r²SCAN on a slab, with HSE06 for the band edges that are marked so", "program": "dft", "known_error": "In our tests on ten faces, ionisation energies were on average 0.4 eV off in HSE06 and 0.8 in r²SCAN, and up to 1.1 and 1.7 too low (MgO), and seven faces' affinities 0.3 and 0.4 eV off on average, and up to 0.9 and 1.2; the surface energy is untested."}, "notes": ["The band edges are the crystal's own, and leave out the face's states in the gap.", "The cut isn't flat, but goes round some atoms.", "The cut breaks 8.0 Ga–O (1.91 Å) and 8.0 Nb–O (2.32 Å) bonds per nm², for the two new faces together.", "The slab is bare and stoichiometric. A learned potential (PET-OMat) chose its cut and starting positions, from which r²SCAN relaxed it, with its middle held. A reconstruction may have been missed.", "The remaining notes are on the crystal's structure and ground state.", "In a wide-gap oxide of Ti, V, Nb, Ta, Mo or W, the gap in r²SCAN is typically 0 to 15% below the measured edge of absorption, by our tests."], "caution": "Some of these results are doubtful; see the notes after them.", "structure": {"cell": {"a": 12.491, "b": 3.795, "c": 6.622, "beta": 107.9}, "sites": [["Ga", "4i", 0.1976, 0, 0.316], ["Nb", "4i", 0.1035, 0, 0.7323], ["O", "4i", 0.0543, 0, 0.3649], ["O", "4i", 0.1379, 0, 0.0162], ["O", "4i", 0.259, 0, 0.6454], ["O", "4i", 0.3622, 0, 0.2979]], "relaxed_in": "r²SCAN", "starting_structure": "a calculated one from the Materials Project", "slab": {"atoms": 36, "thickness_A": 17.8, "surface_cell": {"a": 3.79, "b": 6.62, "gamma": 90.0}}}, "values": {"surface_energy_J_per_m2": 1.14, "ionisation_energy_eV": 10.14, "electron_affinity_eV": 6.09, "ionisation_energy_hse06_eV": 10.98, "electron_affinity_hse06_eV": 5.86, "gap_at_face_eV": 3.47, "filled_surface_states_above_valence_top_eV": 0.58, "tensile_surface_stress_averaged_over_directions_N_per_m": -0.5, "outer_atoms_move_out_from_slab_middle_A": {"O": -0.28}}, "ground_state": {"method": "r²SCAN", "program": "dft", "energy_above_hull_meV_per_atom": 0, "magnetic_order": "none"}, "notes_on_the_results": {"notes": ["The surface stress isn't converged with thickness: a thinner slab gives -0.2 N/m."]}, "run_times": {"this_property": ["The learned potential PET-OMat, first guess at the structure, which DFT may not use (12 atoms): 8 s on 4 vCPUs (AMD EPYC).", "The learned potential PET-OMat, screening and relaxations of candidate slabs, 3 runs (at most 128 atoms): from 75 s (1 face) to 7.2 min (14 faces) on 16 vCPUs (AMD EPYC), summing to 9.8 min.", "r²SCAN relaxation in a fixed cell, 6 runs (cell with vacuum): from 11 s (24 atoms, 15 k-points, 5 steps) to 41 s (108 atoms, 6 k-points, 7 steps) on 16 vCPUs (AMD EPYC), summing to 2.1 min.", "r²SCAN single point, 5 runs (cell with vacuum): from 8 s (24 atoms, 36 k-points) to 32 s (108 atoms, 8 k-points) on 16 vCPUs (AMD EPYC), summing to 94 s.", "r²SCAN single point, 7 runs: from 10 s (12 atoms, 144 k-points) to 27 s (24 atoms, 24 k-points, cell with vacuum) on 4 vCPUs, summing to 1.9 min.", "r²SCAN single point with band energies, 3 runs (cell with vacuum): from 25 s (36 atoms, 24 k-points, bands at 26 k-points) to 5.0 min (108 atoms, 8 k-points, bands at 17 k-points) on 16 vCPUs, summing to 5.9 min.", "r²SCAN single point with band energies, 2 runs (12 atoms, bands at 1 k-point): 6 s (36 k-points) and 7 s (72 k-points) on 4 vCPUs (Intel Xeon).", "HSE06 single point with band energies (12 atoms, 36 k-points, bands at 7 k-points): 12 s on 16 vCPUs (AMD EPYC).", "HSE06 single point, 3 runs (cell with vacuum): from 17 s (24 atoms, 8 k-points) to 36 s (72 atoms, 2 k-points) on 16 vCPUs (AMD EPYC), summing to 79 s.", "Together these used 5.7 vCPU-hours.", "These runs were for 3 cuts of its faces together."]}}